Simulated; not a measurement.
{"formula": "Ba3NbP3O", "space_group": "Pnma", "property": "refractive index and optical absorption", "method": {"name": "r²SCAN+rVV10 by independent particles, moved to HSE06's gap, without excitons, local fields, phonons or spin–orbit coupling", "program": "dft", "known_error": "In our tests on 54 crystals with direct gaps over 1.2 eV, it missed the refractive index measured below the gap by 3% on average, while Abbe numbers were about a quarter too high, and absorption near the edge was often only half the measured."}, "notes": ["The onsets share the error of HSE06's gap. In our tests on 150 semiconductors to which it gave 1 to 4 eV, HSE06 missed the measured gap by 0.3 eV on average, and was up to about 1 eV too narrow in ionic ones.", "Coordinates of k are in the reciprocal axes of the conventional cell.", "The remaining notes are on the crystal's structure and ground state.", "The gap in r²SCAN+rVV10 is typically 20 to 30% too narrow, by our tests."], "values": {"refractive_index_at_long_wavelengths": 2.68, "electronic_permittivity": 7.16, "refractive_index_at_589_nm": 3.64, "refractive_index_at_589_nm_by_polarisation": {"along a": 2.88, "along b": 4.11, "along c": 3.82}, "birefringence_at_long_wavelengths": 0.388, "birefringence_at_589_nm": 1.238, "abbe_number": null, "onset_of_direct_absorption_at_1_per_μm_eV": 1.93, "onset_above_band_gap_eV": 0.21, "onset_of_direct_absorption_at_10_per_μm_eV": 2.14, "direct_absorption_at_589_nm_per_μm": 7.0, "efficiency_of_an_ideal_solar_cell_0.5_μm_thick_by_direct_absorption_percent": 22.2}, "structure": {"cell": {"a": 6.634, "b": 10.927, "c": 13.254}, "sites": [["Ba", "4c", 0.2242, 0.25, 0.1287], ["Ba", "8d", 0.2464, 0.5449, 0.3675], ["Nb", "4c", 0.1654, 0.25, 0.5458], ["P", "4c", 0.2262, 0.25, 0.3689], ["P", "8d", 0.2369, 0.5578, 0.1161], ["O", "4c", 0.3827, 0.25, 0.9465]], "relaxed_in": "r²SCAN+rVV10", "starting_structure": "a guess, made by putting other elements into another crystal's structure, and relaxing or resizing it with learned potentials"}, "ground_state": {"method": "r²SCAN+rVV10", "program": "dft", "energy_above_hull_meV_per_atom": 0, "magnetic_order": "none"}, "notes_on_the_results": {"notes": ["Every transition is moved up by 0.38 eV, which makes the least direct gap 1.76 eV, as in HSE06. The band gap in HSE06 is 1.72 eV, and without phonons nothing is absorbed between the two.", "The transition across r²SCAN+rVV10's least direct gap, at a point near k = (0, 0.22, 0), is forbidden or nearly so: its Kane energy 2|p|²/m is under 0.01 eV. The first transition at that point whose mean Kane energy is 1 eV or more lies 0.68 eV higher.", "Some polarisation reaches 1 per μm at 1.89 eV, and at 2.06 eV all of them do, a spread of 0.17 eV. By axis, it is first reached at 2.06 eV along a, 1.97 eV along b and 1.89 eV along c.", "Up to 9 eV, the mean ε₂, smoothed, has peaks of 7.0 at 2.6 eV, 8.3 at 4.2 eV and 5.5 at 7.2 eV.", "Light of 589 nm lies above the direct gap, so the index there is the real part of a complex one, which we haven't tested and which can change fast with the wavelength. The mean index doesn't rise from 656 nm to 486, where it is 3.25 and 3.22, so it has no Abbe number.", "Sunlight (AM1.5G) offers 21.9 mA/cm² above the band gap of 1.72 eV, of which a film 500 nm thick on a mirror, with no reflection at its front, absorbs 17.1. With only the radiative loss of a perfect absorber with that gap, a film's efficiency would be 22.2%."]}, "run_times": {"this_property": ["HSE06 single point with band energies (32 atoms, 8 k-points, bands at 6 k-points): 68 s on 32 vCPUs (AMD EPYC).", "r²SCAN+rVV10 single point with independent-particle optics, 2 runs (32 atoms, 24 k-points): 47 s (1 k-point for the optics, 130 empty bands) and 18 min (248 empty bands) on 16 vCPUs (AMD EPYC).", "Together these used 5.7 vCPU-hours."]}}